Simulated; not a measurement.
{"formula": "SrAg3In2", "space_group": "P6_3/mmc", "property": "orbital make-up of the electronic states", "method": {"name": "r²SCAN, with Löwdin's projections of the states", "program": "our DFT code", "known_error": "In our tests on 61 crystals, our DFT code and VASP agreed within 0.05 eV on a centre and 1 point on a share nine times in ten, but another choice of orbitals often changes a share by 10 to 60% of itself, and typically moves a centre by 0.1 eV, or by 0.3 for an early metal's d and 0.7 for a metal's p."}, "notes": ["Our DFT code projects the states on free atoms' orbitals, made orthogonal by Löwdin's method, and our own script averages over energy, so counts and shares are approximate.", "A shell's centre is the mean energy of the middle 80% of its filled states, over all its element's atoms, and its marks are the means around their 10% and 90% points. Its count includes its share of the bonds, so a formally empty shell has one too.", "Energies are from the Fermi level, and states are counted down to −12 eV, or −17 for In 5s and In 5p. A shell may have gaps between its marks, so its centre is a mean and needn't be a level. Weight in a distant band can pull a mark far out, and the centre too.", "Densities of states are of both spins, and are converged to about 5%, except beside narrow peaks and in dips. Those at the Fermi level are averaged over about 0.1 eV, so beside a steep edge they take in its tail.", "The rest of the states lies in shells that aren't named, such as most elements' outer s, or in no orbital, as between the atoms. Most metals' empty p shells aren't projected on, so their neighbours' counts and shares take in part of that weight.", "The empty d shell of Sr is projected on for the shares, and not for the counts.", "The d shell of Sr is wide enough to take in part of the neighbours' states, so its weight at the Fermi level can be too high.", "These states are calculated without spin–orbit coupling, which would split In 5p."], "caution": "The crystal's structure or ground state is in some doubt; see the notes after the results.", "structure": {"cell": {"a": 4.767, "c": 14.66}, "sites": [["Sr", "2b", 0, 0, 0.25], ["Ag", "2a", 0, 0, 0], ["Ag", "4f", "1/3", "2/3", 0.0943], ["In", "4f", "1/3", "2/3", 0.6013]], "relaxed_in": "r²SCAN", "starting_structure": "a calculated one from the Alexandria database"}, "values": {"filled_shells": {"Ag 4d": {"electrons_per_atom": 9.8, "centre_eV": -5.09, "lower_mark_eV": -5.9, "upper_mark_eV": -4.3}, "In 5s": {"electrons_per_atom": 1.5, "centre_eV": -5.54, "lower_mark_eV": -7.7, "upper_mark_eV": -1.5}, "In 5p": {"electrons_per_atom": 2.6, "centre_eV": -2.37, "lower_mark_eV": -5.8, "upper_mark_eV": -0.4}}, "states_at_the_fermi_level_per_eV_per_atom": 0.39, "mean_states_per_eV_per_atom_in_ranges_from_the_fermi_level": {"−1.5 to 0 eV": 0.37, "−0.3 to 0 eV": 0.38, "0 to 0.3 eV": 0.39, "0 to 1.5 eV": 0.37}, "shares_at_the_fermi_level_percent": {"In 5p": 53, "Sr 4d": 23, "Ag 4d": 6, "In 5s": 4, "the rest": 14}, "states_at_the_fermi_level_per_eV_per_atom_of_its_element": {"Sr 4d": 0.53, "Ag 4d": 0.047, "In 5s": 0.048, "In 5p": 0.62}}, "ground_state": {"method": "r²SCAN", "program": "our DFT code", "energy_above_hull_meV_per_atom": 64, "magnetic_order": "none"}, "notes_on_the_results": {"notes": ["Within 1.5 eV of the Fermi level the density of states, per eV and atom and averaged over about 0.1 eV, is highest (0.46) at +0.35 eV. Within 1.5 eV of the Fermi level it is lowest (0.30) at +1.45 eV.", "The remaining notes are on the crystal's structure and ground state.", "The crystal's relaxation moved far from the starting structure."]}, "run_times": {"this_property": ["Our DFT code, r²SCAN single point with density of states, 2 runs (12 atoms, 243 k-points, 1,280-point k-mesh for the density of states): 14 to 19 s each on 16 vCPUs.", "Of these, the runs added for the analysis of the shells (methods run: r²SCAN) used 3.7 vCPU-minutes.", "Of these, the runs added for the analysis of the Fermi level (methods run: r²SCAN) used 5.1 vCPU-minutes.", "A calculation may also rest on runs that weren't added for it."]}}